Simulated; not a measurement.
{"formula": "CuScOSe", "space_group": "P4/nmm", "property": "spin–orbit splittings at the band edges", "method": {"name": "r²SCAN with spin–orbit coupling", "program": "dft", "known_error": "In our tests on 11 semiconductors with no atom heavier than tellurium, r²SCAN's split-off energies were typically 5% under the measured ones (in Carrier and Wei, arXiv:cond-mat/0403409), while its gaps are usually too narrow, and its spin splittings have had only one test against measurement (Sakano et al., arXiv:1205.3005)."}, "notes": ["The bands, and so the gap, were made self-consistent with spin–orbit coupling, with no atom moved.", "The crystal has an inversion, which with time reversal keeps every level twofold, so no band's spins are split.", "Coordinates of k are in the reciprocal axes of the conventional cell.", "The remaining notes are on the crystal's structure and ground state.", "r²SCAN puts Cu's and Ag's filled d levels too high, so such a compound's gap is typically 0.6 to 1.1 eV too narrow, and can close."], "values": {"r²SCAN_gap_without_the_coupling_eV": 1.51, "r²SCAN_gap_with_the_coupling_eV": 1.45, "valence_top_at": "Γ", "conduction_bottom_at": "near k = (0.4, 0.4, 0.08)", "valence_spin_splitting_meV": 0, "valence_spin_splitting_coefficient_α_eV_Å": 0, "conduction_spin_splitting_meV": 0, "conduction_spin_splitting_coefficient_α_eV_Å": 0}, "structure": {"origin_choice": 2, "cell": {"a": 3.68, "c": 8.712}, "sites": [["Cu", "2a", 0.75, 0.25, 0], ["Sc", "2c", 0.25, 0.25, 0.3852], ["O", "2b", 0.75, 0.25, 0.5], ["Se", "2c", 0.25, 0.25, 0.8054]], "relaxed_in": "r²SCAN", "starting_structure": "a calculated one from the Open Quantum Materials Database"}, "ground_state": {"method": "r²SCAN", "program": "dft", "energy_above_hull_meV_per_atom": 61, "magnetic_order": "none"}, "notes_on_the_results": {"notes": ["Without the coupling, neither edge is a threefold level that lies clear of the other bands, so no split-off energy is given."]}, "run_times": {"this_property": ["r²SCAN+SOC single point with band energies (8 atoms, 72 k-points, with a search for the band edges over many further k-points): 9 s on 16 vCPUs (AMD EPYC)."]}}